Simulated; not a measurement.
{"formula": "Zn5Se4S", "space_group": "R3m", "property": "point defect", "of": {"defect": "Se on Zn's site", "site": ["Zn", "3a", 0, 0, 0.5988]}, "method": {"name": "HSE06 supercell at one k-point, with the atoms held where r²SCAN left them after a search in PBEsol, and corrected for its size", "program": "VASP 6.6.1, with our DFT code for the band gap and the permittivities, and pydefect 0.10.1 for the correction", "known_error": "This sort of defect wasn't checked systematically, but donors' levels deeper than 0.1 eV were 0.3 eV from measured ones on average, and anion vacancies' 0.5 eV."}, "notes": ["The remaining notes are on the crystal's structure and ground state.", "The gap in r²SCAN is typically 20 to 30% too narrow, by our tests."], "caution": "Some of these results are doubtful; see the notes after them.", "values": {"host_band_gap_eV": 2.45, "stable_charges": [2, 1, 0, -2], "transition_levels": [{"charges": "+2/+1", "above_valence_band_eV": 0.17, "below_conduction_band_eV": 2.28}, {"charges": "+1/0", "above_valence_band_eV": 0.55, "below_conduction_band_eV": 1.9}, {"charges": "0/-2", "above_valence_band_eV": 1.88, "below_conduction_band_eV": 0.57}]}, "structure": {"cell": {"a": 3.967, "c": 48.6}, "sites": [["Zn", "3a", 0, 0, 0], ["Zn", "3a", 0, 0, 0.1978], ["Zn", "3a", 0, 0, 0.3956], ["Zn", "3a", 0, 0, 0.5988], ["Zn", "3a", 0, 0, 0.7968], ["Se", "3a", 0, 0, 0.1474], ["Se", "3a", 0, 0, 0.5484], ["Se", "3a", 0, 0, 0.7464], ["Se", "3a", 0, 0, 0.9495], ["S", "3a", 0, 0, 0.3476]], "relaxed_in": "r²SCAN", "starting_structure": "a calculated one from the Materials Project"}, "ground_state": {"method": "r²SCAN", "program": "our DFT code", "energy_above_hull_meV_per_atom": 8, "magnetic_order": "none"}, "repeats": [{"of": "the study of a defect in HSE06", "report": ["Our DFT code repeated one HSE06 run for each charge that counts, on the structure that was picked from VASP's runs, with its own PAW files. Counting from the valence-band top, it has (+2/+1) at 0.20 eV (0.17 eV); (+1/0) at 0.54 eV (0.55 eV); (0/−2) at 1.89 eV (1.88 eV). VASP's values are in brackets. The gap, the step from the supercell's k-point to the true valence-band top and the permittivity weren't repeated. Our DFT code's orbitals weren't examined, so VASP's runs decide which states count."], "run_times": {"this_calculation": ["Our DFT code, HSE06 single point, 6 runs (70 atoms, 1 k-point): from 2.0 min to 6.2 min (spin-polarised, charged cell) on 16 vCPUs (AMD EPYC), summing to 21 min.", "pydefect, finite-size charge corrections, 4 runs: 2 to 3 s each on 4 vCPUs (AMD EPYC), summing to 10 s.", "Our DFT code, r²SCAN single point with band energies (10 atoms, 100 k-points, bands at 26 k-points): 17 s on 4 vCPUs (AMD EPYC).", "Together these used 5.5 vCPU-hours."]}}], "notes_on_the_results": {"notes": ["Charges from +4 to −2 were calculated, in a supercell of 70 atoms whose images lie 10.5 Å apart. There, at one mean-value k-point, away from Γ, VASP relaxed 27 defect structures with PBEsol, and then, with r²SCAN, the best at each charge that the defect held. A relaxation stops, often at its first step in the second functional, once it is predicted to gain under 4 meV more in the first or 8 meV in the second, and that gain is counted. One that runs out of steps may have up to 50 meV left. The size correction (after Kumagai and Oba) uses a static permittivity of 9.3 to 9.4 by axis. Of three sites it is on the one that is lowest at a charge of +4, by 0.30 and 0.51 eV in PBEsol. Its other charges were started only there, and on another site its levels may differ. Of the five sites that Zn has, only three were calculated.", "VASP then ran HSE06 on five of the defect's structures and on the perfect cell, with the atoms held. Those are the states that were stable in r²SCAN or might become so, and the hybrid hasn't tested any other charge. The valence-band top is the perfect cell's highest level, moved by r²SCAN's step from its k-point to the true top, and the gap of 2.5 eV is HSE06's by our DFT code.", "As the Fermi level rises through the gap, the defect's charge goes from +2 to +1, then 0, then −2. (+2/+1) lies 0.17 eV above the valence-band top and 2.28 eV below the conduction-band bottom. (+1/0) lies 0.55 eV above the valence-band top and 1.90 eV below the conduction-band bottom. (0/−2) lies 1.88 eV above the valence-band top and 0.57 eV below the conduction-band bottom. It takes more than one electron at once (negative U), and there the charge −1 lies 0.11 eV higher.", "Counting from the valence-band top, the study from r²SCAN's energies, in the same gap, has (+2/+1) at 0.20 eV; (+1/0) at 0.60 eV; (0/−2) at 1.79 eV.", "At a charge of +2, it has 4 Se at 2.54 to 2.61 Å, where Zn had 4 Se at 2.44 Å. At a charge of +1, with one unpaired electron and 83% of the atoms' spin on two Se, it has 4 Se at 2.53 to 3.01 Å, where Zn had 4 Se at 2.44 Å, and lies 0.5 Å off the site. At a charge of 0, it has 3 Se at 2.53 to 2.56 Å, where Zn had 4 Se at 2.44 Å (of which 1 Se is now 3.36 Å away), and lies 0.9 Å off the site. At a charge of −2, it has 2 Zn at 2.42 Å and 1 Se at 2.48 Å, where Zn had 4 Se at 2.44 Å (of which 3 Se are now 3.34 to 3.67 Å away), and lies 2.0 Å off the site, and one Se atom has moved 1.9 Å away from the defect's site.", "That near the valence-band top, and at so high a charge, (+2/+1) may not lie in the gap at all, given the error of the correction for the cell's size.", "At a charge of −2 it has moved so far that it is really an interstitial beside a vacancy. Only the nearest neighbours are listed, so longer bonds may be left out.", "HSE06 often makes so wide a gap too narrow, by a few tenths of an eV or, in the widest, by over 2 eV, so levels may lie further from one edge or both than is given, and one just inside the true gap may be missed."]}, "run_times": {"this_property": ["Our DFT code, r²SCAN single point (10 atoms, 49 k-points): 9 s on 4 vCPUs (AMD EPYC).", "Our DFT code, HSE06 single point (10 atoms, 49 k-points): 25 s on 16 vCPUs (AMD EPYC).", "Our DFT code, r²SCAN single point with band energies (10 atoms, 100 k-points, bands at 4 k-points): 13 s on 4 vCPUs (AMD EPYC).", "Our DFT code, r²SCAN DFPT Γ-point phonons, permittivity and Born charges with their ground state (10 atoms, 100 k-points, further k-points of its own for the field's response): 76 s on 16 vCPUs (AMD EPYC).", "pydefect, finite-size charge corrections, 29 runs: 2 to 5 s each on 4 vCPUs (AMD EPYC), summing to 93 s.", "Its runs, timed or not, include those on the perfect crystal, and the semilocal search for the defect's structures."]}}